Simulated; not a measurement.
{"property": "migration barrier of a dopant or an impurity", "host": "GeO2", "host_structure": "α-quartz", "guest": "Mn", "defect": "interstitial Mn", "charge": 2, "unpaired_electrons": 5, "choice_of_charge": "A rough first look in r²SCAN tried the charges +3, +2, +1 and 0, and set aside +1 and 0, for which it had no lowest form that held its carriers. This one was taken as the lowest of the rest over part of the gap. It needn't be the stable one at a given Fermi level.", "definition": "The highest point of the lowest path that was found on which the guest can travel without end in at least one direction, counted from the defect's lowest form (a form is a relaxed local minimum), at a fixed charge and spin. As for diffusion in equilibrium, the path needn't pass through that form, though a guest that starts there has to get out of it first. The guest may take a host atom's site while that atom stays beside it (within 3.3 Å for the lowest form, unless the path has a lower one, and about 4.7 Å on the way, or 0.3 Å more in the larger cell). It leaves out the energy to form the defect, and any trapping at others.", "method": "Plane-wave PAW DFT in our DFT code, on the host's r²SCAN lattice, with the supercell fixed and all atoms free. Forms were relaxed from many starts and joined by climbing-image elastic bands, in r²SCAN at 420 eV, in 72 sites with one mean-value k-point. The search then went on from its low forms and hops in 243 sites with the Γ point. In all it took 84 relaxations and 40 bands in r²SCAN. r²SCAN's barrier is from single points on the deciding structures, at 520 eV with one mean-value k-point. HSE06's adds to each of those the change from r²SCAN to HSE06 in the 72-site cell, where both relaxed the forms and the bands. HSE06 had no search of its own. The number of unpaired electrons was held, and a path on which it changes could be lower. A charged cell has a uniform background, and no correction, which would nearly cancel in a barrier. There is no zero-point, thermal, spin–orbit or added dispersion term.", "known_errors": "Against measured barriers of interstitials, r²SCAN missed 13 in covalent semiconductors, mostly silicon, by 0.11 eV on average (at worst 0.75 too low); 5 of H, Li and He in TiO₂, SnO₂ and In₂O₃ by 0.42 eV on average (at worst 1.15 too low); and 10 loosely measured ones, most in nitrides, by 0.43 eV on average (at worst 1.15 too low). HSE06 did about as well. None was of a halogen or in HfO₂, ZrO₂ or Al₂O₃, and a measured barrier can include trapping or be along a harder direction. The search can miss a lower form or path. A second one, with other random starts and twice the effort, moved 3 of 97 barriers by over 0.1 eV. VASP, on the same structures, came within 0.02 eV of 18 r²SCAN barriers of closed-shell defects in hosts with a gap, on average, and 0.11 at worst.", "migration_barrier_eV": {"r2SCAN": 0.13, "HSE06": 0.12}, "r2SCAN_barrier_is_for_travel": "along [0 0 1]", "directions": {"about": "These are r²SCAN's as relaxed, and those by extent count from form A. Directions and planes are in the conventional cell, and stand for their equivalents, which together may span more dimensions than one path does. All but the lowest had a lighter search, and so are upper bounds.", "r2SCAN_barriers_by_extent_of_travel_eV": {"along [0 0 1]": 0.13, "in all three dimensions": 1.6}}, "path": {"about": "Structures and energies here are r²SCAN's as relaxed, before the final single points, and energies count from form A. A letter stands for all of a form's copies by symmetry, and a hop may be taken either way. Up to five of the lowest forms are listed, with those on the path. Other atoms than those named may lie well off their sites.", "forms": {"A": {"r2SCAN_energy_eV": 0.0, "is": "Mn between the sites. Nearest to the guest are 6 O at 2.07 to 2.41 Å."}, "B": {"r2SCAN_energy_eV": 0.13, "is": "Mn between the sites. Nearest to the guest are 5 O at 2.04 to 2.38 Å."}}, "hops": [{"hop": 1, "between": ["B", "B"], "largest_moves": "Mn by 1.7 Å", "r2SCAN_energies_along_it_eV": [0.13, 0.13, 0.13, 0.13, 0.13], "is_the_highest": true}], "a_sequence_of_hops_that_repeats": [1], "at_the_highest_saddle": "Nearest to the guest are 4 O at 2.05 to 2.08 Å.", "r2SCAN_top_of_the_lowest_path_found_that_passes_through_A_as_relaxed_eV": 0.22}, "r2SCAN_as_relaxed_by_sites_in_the_supercell_eV": {"72": 0.14, "243": 0.13, "72, for the larger cell's form and saddle": 0.13}, "structures": {"about": "The cells are the host's r²SCAN ones. The atoms are those within 4.5 Å of the guest, in Å from it, as r²SCAN relaxed them. The saddle needn't lie beside the lowest form.", "space_group": "P3_121 (152)", "conventional_cell_ang": [[4.986, 0.0, 0.0], [-2.493, 4.318, 0.0], [0.0, 0.0, 5.677]], "supercell_ang": [[-7.48, 12.955, 0.0], [-7.48, -12.955, 0.0], [0.0, 8.637, 17.032]], "lowest_form": ["Mn 0.00 0.00 0.00", "O 2.03 0.18 0.34", "O -1.18 -1.67 -0.35", "O -1.31 1.16 -1.34", "O -0.35 1.71 1.33", "O -1.01 -0.68 2.07", "O 1.10 0.53 -2.08", "Ge -2.31 -1.28 1.00", "Ge 2.26 1.36 -1.01", "Ge -0.47 0.80 2.88", "Ge -0.46 0.80 -2.89", "O 1.57 2.83 -0.43", "O -3.24 0.05 0.41", "O 1.88 -2.37 1.44", "O 1.12 -2.82 -1.45", "Ge 0.53 3.22 0.94", "Ge -3.05 1.15 -0.95", "Ge 3.04 -1.17 0.95", "Ge -0.50 -3.22 -0.96", "O 1.16 0.50 3.40", "O -1.01 -0.75 -3.41", "O 3.98 -1.56 -0.45", "O -0.64 -4.23 0.44", "O -3.26 -2.56 1.57", "O 3.85 1.54 -1.58", "O -3.52 2.72 -0.40", "O -0.59 4.41 0.39"], "highest_saddle": ["Mn 0.00 0.00 0.00", "O 0.25 -1.96 -0.55", "O -1.82 -0.76 0.55", "O 1.23 1.15 1.22", "O 0.38 1.64 -1.22", "Ge -1.40 -2.43 0.00", "Ge 1.43 2.48 0.00", "O 1.17 -1.34 2.38", "O -1.75 0.34 -2.38", "Ge 2.33 -0.10 1.95", "Ge -1.25 1.96 -1.95", "O 3.16 -0.54 0.49", "O -2.05 2.47 -0.49", "Ge -2.85 -0.18 1.92", "Ge 1.27 -2.56 -1.93", "O -1.71 0.27 3.16", "O 1.09 -1.35 -3.16", "O -1.27 2.85 2.34", "O 3.11 0.33 -2.34", "O -1.45 -3.35 1.44", "O -2.17 -2.93 -1.44", "O 0.76 3.93 0.58", "O 3.03 2.62 -0.59", "O -3.83 1.12 1.32", "O 2.88 -2.76 -1.32", "Ge -1.16 1.83 3.76", "Ge 2.16 -0.10 -3.76", "Ge 3.81 -2.10 0.01", "Ge -3.72 2.25 -0.01"]}, "warnings_in_any_run_including_those_set_aside": {"cutoff_below_recommended": "The cutoff of 420 eV is below the recommended 500 eV.", "changed_orbitals": "An atom's p, d or f electrons moved to other orbitals or atoms between two SCF runs.", "changed_spin": "The magnetic moment of an atom or the cell changed by 0.3 Bohr magnetons between two SCF runs.", "barrier_in_doubt": "The path is highest at an end point, so it has no barrier, to the accuracy of force_tolerance."}, "run_times": ["a first look at one charge, with several r²SCAN relaxations side by side, in our DFT code (73 atoms): 477 s on 16 vCPUs (AMD EPYC).", "a stretch of the search, which is many r²SCAN relaxations and elastic bands, in our DFT code, 2 runs (73 to 244 atoms): 3,485 to 5,868 s each on 16 vCPUs (AMD EPYC).", "r²SCAN single point, in our DFT code, 2 runs (73 atoms): 33 to 60 s each on 16 vCPUs (AMD EPYC).", "r²SCAN single point, at the higher cutoff and on the finer mesh, in our DFT code, 4 runs (244 atoms): 117 to 159 s each on 16 vCPUs (AMD EPYC).", "relaxations in r²SCAN and then in HSE06, in our DFT code, 2 runs (73 atoms): 121 to 175 s each on 16 vCPUs (AMD EPYC).", "elastic bands in r²SCAN and then in HSE06, with their ends' relaxations, in our DFT code, 2 runs (73 atoms): 394 to 561 s each on 16 vCPUs (AMD EPYC).", "HSE06 single point, in our DFT code (73 atoms): 90 s on 16 vCPUs (AMD EPYC)."]}